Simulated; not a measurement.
{"formula": "MgTe2O5", "space_group": "Pbcn", "property": "point defect", "of": {"defect": "O vacancy", "site": ["O", "8d", 0.1897, 0.2051, 0.1832]}, "method": {"name": "r²SCAN supercell at one k-point, searched from several starting structures in PBEsol, corrected for its size, and set against HSE06's band edges", "program": "VASP 6.6.1, with our DFT code for the band edges and the permittivity, and pydefect 0.10.1 for the correction", "known_error": "Seven anion vacancies' levels were 0.6 eV from measured ones on average; formation energies were 0.5 eV off for Schottky and Frenkel pairs, nearly all in halides, and a like calculation of neutral oxygen vacancies was 0.8 eV off."}, "notes": ["Charges from +2 to 0 were calculated, in a supercell of 128 atoms whose images lie 12.9 Å apart. There, at one mean-value k-point, away from Γ, VASP relaxed nine defect structures with PBEsol, and then, with r²SCAN, the best at each charge that the defect held. A relaxation stops, often at its first step in the second functional, once it is predicted to gain under 4 meV more in the first or 8 meV in the second, and that gain is counted. One that runs out of steps may have up to 50 meV left. The size correction (after Kumagai and Oba) uses a static permittivity of 8 to 21 by axis. Of three sites it is on the one that is lowest at a charge of +2, by 0.34 and 1.41 eV in PBEsol. Its other charges were started only there, and on another site its levels may differ.", "The remaining notes are on the crystal's structure and ground state.", "The gap in r²SCAN is typically 20 to 30% too narrow, by our tests."], "caution": "Some of these results are doubtful; see the notes after them.", "structure": {"cell": {"a": 7.291, "b": 10.697, "c": 5.988}, "sites": [["Mg", "4c", 0, 0.0574, 0.25], ["Te", "8d", 0.1347, 0.3455, 0.009], ["O", "4c", 0, 0.4372, 0.25], ["O", "8d", 0.1485, 0.066, 0.5504], ["O", "8d", 0.1897, 0.2051, 0.1832]], "relaxed_in": "r²SCAN", "starting_structure": "a measured one from the Crystallography Open Database"}, "values": {"host_band_gap_eV": 3.37, "stable_charges": [2, 0], "further_charges_may_be_stable": true, "transition_levels": [{"charges": "+2/0", "above_valence_band_eV": 1.12, "below_conduction_band_eV": 2.25}], "formation_energy_with_fermi_level_at_valence_band_top_eV": {"+2": -0.85, "+1": 0.28, "0": 1.39}, "formation_energy_with_fermi_level_in_mid_gap_eV": 1.39, "growth_for_these_energies": {"favours_the_defect": "most", "chemical_potentials_from_elements_at_0_K_eV": {"O": -1.59}, "in_equilibrium_with": ["the phases into which the crystal would decompose, in its place", "elemental Te", "solid TeO₂ from the Materials Project"]}, "opposite_growth": {"chemical_potentials_from_elements_at_0_K_eV": {"O": -1.1}, "in_equilibrium_with": ["the phases into which the crystal would decompose, in its place", "O₂ gas at 1000 K and 1 bar"], "adds_to_formation_energy_eV": 0.49}, "capture_of_a_carrier": {"charge_before": 2, "captures": "electron", "zero_phonon_line_eV": 2.24, "relaxation_energy_eV": 1.47, "mean_phonon_energy_meV": 27, "huang_rhys_factor": 54.7, "classical_barrier_to_nonradiative_capture_eV": 0.1, "emission_peak_if_radiative_eV": 0.76, "emission_width_at_300_K_eV": 0.68}}, "ground_state": {"method": "r²SCAN", "program": "our DFT code", "energy_above_hull_meV_per_atom": 10, "magnetic_order": "none"}, "notes_on_the_results": {"notes": ["Aligned by the mean electrostatic potential, HSE06's valence-band top lies 0.41 eV below r²SCAN's, and its conduction-band bottom 0.24 eV above r²SCAN's, whose gap is 2.72 eV with the supercell's settings. These values leave out spin–orbit coupling, which narrows the ground state's gap by 0.05 eV. Unless it is said below, a deep level stays put while those edges move, so its depth changes by that edge's shift.", "The level (+2/0) takes more than one electron at once, but there the charge +1 lies 0.01 eV higher, so near that a negative U isn't shown.", "At a charge of +2, its nearest Te (at first 1.87 Å away) moves about 0.45 Å outwards, and its nearest Mg (at first 2.14 Å away) moves about 0.25 Å outwards. At a charge of 0, its nearest Te (at first 1.87 Å away) moves about 0.25 Å inwards, and its nearest Mg (at first 2.14 Å away) moves about 0.2 Å outwards.", "These energies put the crystal 11 meV per atom above its competing phases of other formulas, which is within the functional's error, so it is taken as level with them, which narrows the chemical potentials' range or fixes them.", "At a charge of +2 the defect can capture an electron from the conduction-band bottom, which frees 2.24 eV. The atoms then move, by 8.1 amu^½ Å in mass-weighted distance, and give 1.47 eV to phonons, so the emission peaks at 0.76 eV. Of that relaxation, 0.20 eV is the correction for the cell's size, mostly for the ions' polarisation beyond it. The motion and its forces are only those within the cell. By the forces that set off that motion, the phonons' mean energy is 27 meV, and so the Huang–Rhys factor is 55. That makes the band 0.47 eV wide at half its height in the cold, and 0.68 eV at 300 K. The two states' parabolas cross 0.10 eV up, which is the classical barrier to capture without light. Any error in HSE06's gap passes into these energies. This capture is at the level (+2/+1), 1.13 eV above the valence-band top and 2.24 eV below the conduction-band bottom. That isn't among the levels above, since the state at a charge of +1 misses being stable by 0.01 eV where it comes nearest. In that state, with one unpaired electron and 52% of the atoms' spin on one Te, its nearest Te (at first 1.87 Å away) moves about 0.05 Å inwards, and its nearest Mg (at first 2.14 Å away) moves about 0.25 Å outwards. Stiff modes rule the phonons' mean energy, so the Huang–Rhys factor is a lower bound. The electron is taken from its band's edge, though by this method it first traps itself in this crystal, by 0.65 eV, which would lower the zero-phonon line by as much. In our tests in GaN, this method's emission peaks were 0.15 to 0.9 eV too low.", "No run was made at a negative charge, since the search stops where PBEsol shows no level of the defect's own for more electrons, so such a state isn't ruled out.", "O₂ is taken as no richer than at 1000 K and 1 bar, and all else is at 0 K. With the Fermi level less than 0.42 eV above the valence-band top its energy is below zero, so it would form until it had pushed the Fermi level back.", "HSE06 often makes so wide a gap too narrow, by a few tenths of an eV or, in the widest, by over 2 eV, so levels may lie further from one edge or both than is given, and one just inside the true gap may be missed. The edges' error also passes into the formation energies of charged states, and of those with a shallow or localised carrier."]}, "run_times": {"this_property": ["Our DFT code, r²SCAN single point (32 atoms, 24 k-points): 17 s on 4 vCPUs (AMD EPYC).", "Our DFT code, HSE06 single point with band energies (32 atoms, 24 k-points, bands at 1 k-point): 3.0 min on 16 vCPUs (AMD EPYC).", "Our DFT code, r²SCAN single point with band energies (32 atoms, 54 k-points, bands at 4 k-points): 11 s on 16 vCPUs (AMD EPYC).", "Our DFT code, r²SCAN DFPT Γ-point phonons, permittivity and Born charges with their ground state (32 atoms, 36 k-points, further k-points of its own for the field's response): 3.0 min on 16 vCPUs (Intel Xeon).", "pydefect, finite-size charge corrections, 10 runs: 2 to 4 s each on 4 vCPUs (AMD EPYC), summing to 25 s.", "Its runs, timed or not, include those on the perfect crystal, and any on an element, but not those behind its hull of competing phases."]}}